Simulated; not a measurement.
{"formula": "AgInW2O8", "space_group": "P2/c", "property": "point defect", "of": {"defect": "Ag vacancy"}, "method": {"name": "r²SCAN supercell at one k-point, searched from several starting structures in PBEsol, corrected for its size, and set against HSE06's band edges", "program": "VASP 6.6.1, with our DFT code for the band edges and the permittivity, and pydefect 0.10.1 for the correction", "known_error": "This sort of defect wasn't checked systematically, but donors' levels deeper than 0.1 eV were 0.4 eV from measured ones on average, and anion vacancies' 0.6 eV, and localised holes were up to 0.8 eV too deep; formation energies were 0.5 eV off for Schottky and Frenkel pairs, nearly all in halides, and a like calculation of neutral oxygen vacancies was 0.8 eV off."}, "notes": ["Charges from +1 to −1 were calculated, in a supercell of 96 atoms whose images lie 11.6 Å apart. There, at one mean-value k-point, away from Γ, VASP relaxed eight defect structures with PBEsol, and then, with r²SCAN, the best at each charge that the defect held. A relaxation stops, often at its first step in the second functional, once it is predicted to gain under 4 meV more in the first or 8 meV in the second, and that gain is counted. One that runs out of steps may have up to 50 meV left. The size correction (after Kumagai and Oba) uses a static permittivity of 11.0 to 17.4 by axis.", "In such a compound of W, HSE06's gap may be too wide as well as too narrow, and the levels' depths err with it. The edges' error also passes into the formation energies of charged states, and of those with a shallow or localised carrier.", "The remaining notes are on the crystal's structure and ground state.", "r²SCAN puts Cu's and Ag's filled d levels too high, so such a compound's gap is typically 0.8 to 1.5 eV too narrow, and can close."], "caution": "Some of these results are doubtful; see the notes after them.", "structure": {"cell": {"a": 10.271, "b": 5.84, "c": 5.039, "beta": 90.84}, "sites": [["Ag", "2e", 0, 0.186, 0.25], ["In", "2f", 0.5, 0.1858, 0.25], ["W", "4g", 0.2597, 0.3223, 0.7549], ["O", "4g", 0.1476, 0.1319, 0.6197], ["O", "4g", 0.1714, 0.4051, 0.0622], ["O", "4g", 0.369, 0.3961, 0.4514], ["O", "4g", 0.3847, 0.1234, 0.8963]], "relaxed_in": "r²SCAN", "starting_structure": "a calculated one from the Materials Project"}, "values": {"host_band_gap_eV": 3.52, "stable_charges": [0, -1], "further_charges_may_be_stable": true, "transition_levels": [{"charges": "0/-1", "above_valence_band_eV": 0.74, "below_conduction_band_eV": 2.78, "kind": "hole localised at the defect"}], "formation_energy_with_fermi_level_at_valence_band_top_eV": {"0": 1.54, "-1": 2.28}, "formation_energy_with_fermi_level_in_mid_gap_eV": 0.52, "growth_for_these_energies": {"favours_the_defect": "most", "chemical_potentials_from_elements_at_0_K_eV": {"Ag": -0.07}, "in_equilibrium_with": ["O₂ gas at 1000 K and 1 bar", "solid WO₃ from the Materials Project", "solid In₂WO₆ (structure by analogy)"]}, "opposite_growth": {"chemical_potentials_from_elements_at_0_K_eV": {"Ag": 0.0}, "in_equilibrium_with": ["elemental Ag"], "adds_to_formation_energy_eV": 0.07}, "unpaired_electrons": {"0": 1, "-1": 0}, "capture_of_a_carrier": {"charge_before": 0, "captures": "electron", "zero_phonon_line_eV": 2.78, "relaxation_energy_eV": 0.54, "mean_phonon_energy_meV": 65, "huang_rhys_factor": 8.2, "classical_barrier_to_nonradiative_capture_eV": 2.34, "emission_peak_if_radiative_eV": 2.24, "emission_width_at_300_K_eV": 0.48}}, "ground_state": {"method": "r²SCAN", "program": "our DFT code", "energy_above_hull_meV_per_atom": 0, "magnetic_order": "none"}, "notes_on_the_results": {"notes": ["Aligned by the mean electrostatic potential, HSE06's valence-band top lies 0.81 eV below r²SCAN's, and its conduction-band bottom 0.39 eV above r²SCAN's, whose gap is 2.32 eV with the supercell's settings. These values leave out spin–orbit coupling, which narrows the ground state's gap by 0.08 eV. Unless it is said below, a deep level stays put while those edges move, so its depth changes by that edge's shift.", "At the level (0/−1) the hole is localised on a single Ag (one with 6 O neighbours). Its energy is taken from the orbital that it empties, in the distorted cell with that orbital filled, since r²SCAN would spread it out, and moves with the valence-band top from r²SCAN to HSE06. It isn't known whether the defect can turn positive, since no starting structure put a second hole into the first one's distortion.", "At a charge of −1, its 6 nearest O (at first 2.38 to 2.49 Å away) move about 0.05 Å outwards. At a charge of 0 the defect has the localised hole. 67% of its orbital is on one Ag. The Ag's 6 bonds to O, of 2.33 to 2.46 Å, change by between −0.20 and +0.01 Å.", "At a charge of 0 the defect can capture an electron from the conduction-band bottom, which frees 2.78 eV. The atoms then move, by 2.1 amu^½ Å in mass-weighted distance, and give 0.54 eV to phonons, so the emission peaks at 2.24 eV. Of that relaxation, 0.20 eV is the correction for the cell's size, mostly for the ions' polarisation beyond it. The motion and its forces are only those within the cell. By the forces that set off that motion, the phonons' mean energy is 65 meV, and so the Huang–Rhys factor is 8.2. That makes the band 0.44 eV wide at half its height in the cold, and 0.48 eV at 300 K. The two states' parabolas cross 2.3 eV up, which is the classical barrier to capture without light. Any error in HSE06's gap passes into these energies. Stiff modes rule the phonons' mean energy, so the Huang–Rhys factor is a lower bound. The electron is taken from its band's edge, though by this method it first traps itself in this crystal, by 0.41 eV, which would lower the zero-phonon line by as much. In our tests in GaN, this method's emission peaks were 0.15 to 0.9 eV too low.", "By this method a hole also traps itself in the perfect crystal, by 0.45 eV, so no more than the rest of its depth binds it to the defect.", "With the Fermi level at the valence-band top, the formation energy is 2.96 eV at a charge of +1. By these runs that charge is never stable, and in a larger cell the defect may not keep it.", "O₂ is taken as no richer than at 1000 K and 1 bar, and all else is at 0 K. With the Fermi level less than 1.24 eV below the conduction-band bottom its energy is below zero, so it would form until it had pushed the Fermi level back.", "Another form of this crystal is 3 meV per atom lower, so this one may be unstable to a distortion that this supercell can't hold."]}, "run_times": {"this_property": ["Our DFT code, r²SCAN single point (24 atoms, 36 k-points): 15 s on 4 vCPUs (AMD EPYC).", "Our DFT code, HSE06 single point with band energies (24 atoms, 36 k-points, bands at 6 k-points): 3.8 min on 16 vCPUs (AMD EPYC).", "Our DFT code, r²SCAN single point with band energies (24 atoms, 64 k-points, bands at 4 k-points): 21 s on 4 vCPUs (AMD EPYC).", "Our DFT code, r²SCAN DFPT Γ-point phonons, permittivity and Born charges with their ground state (24 atoms, 48 k-points, further k-points of its own for the field's response): 87 s on 16 vCPUs (AMD EPYC).", "pydefect, finite-size charge corrections, 14 runs: 2 to 4 s each on 4 vCPUs, summing to 42 s.", "Its runs, timed or not, include those on the perfect crystal, and any on an element, but not those behind its hull of competing phases."]}}